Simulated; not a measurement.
{"material": "amorphous B₄₂Al₃₉Ba₁₉ oxide", "nominal_atomic_percent": {"Al": 16.22, "B": 17.46, "Ba": 7.9, "O": 58.42}, "how_its_cells_were_made": "The learned potential PET-MAD-S 1.6 cooled 6 melts of about 101 atoms (starting temperature 3200 to 4100 K) at 89 to 110 K/ps, with its pressure corrected to DFT's, to 45% of their starting temperature, and then to 300 K in a few ps. VASP, in r²SCAN+rVV10 without spin, then relaxed each glass's atoms and volume at 0 K. Springs kept the hot anions from pairing. So fast a quench leaves more disorder than a real glass has, and the composition may really crystallise or unmix.", "cell": "Number 5 of 6. One cell's values scatter about the glass's.", "atoms_in_the_cell": {"Al": 17, "B": 17, "Ba": 8, "O": 59}, "structure": {"method": "A learned potential's quench, last relaxed in r²SCAN+rVV10 by our DFT code.", "cubic_cell_side_angstrom": 11.071, "positions_angstrom": {"Al": [[9.65, 6.19, 0.78], [5.03, 3.21, 0.88], [1.06, 2.73, 4.68], [2.43, 10.3, 4.38], [6.98, 0.12, 4.22], [8.25, 8.42, 0.25], [2.75, 7.9, 0.45], [1.7, 8.62, 8.98], [10.19, 10.81, 4.76], [10.09, 4.01, 2.75], [9.29, 2.29, 4.9], [5.68, 9.05, 0.98], [7.44, 5.79, 5.09], [5.02, 4.92, 9.09], [2.77, 1.48, 2.3], [9.42, 8.34, 3.08], [0.11, 9.09, 6.44]], "B": [[5.35, 0.72, 10.85], [8.61, 3.12, 7.52], [3.66, 8.53, 2.95], [3.9, 9.95, 10.02], [10.15, 6.86, 5.19], [7.41, 10.82, 1.43], [6.41, 3.65, 7.1], [2.47, 4.25, 6.52], [4.77, 0.33, 5.87], [7.36, 4.7, 2.33], [2.78, 6.03, 8.19], [7.0, 6.63, 10.39], [7.05, 8.31, 4.72], [3.67, 5.12, 0.51], [8.79, 10.91, 10.38], [0.81, 2.74, 0.9], [0.41, 4.94, 0.37]], "Ba": [[4.51, 8.36, 6.62], [1.87, 5.98, 3.55], [0.26, 10.47, 1.19], [4.9, 3.43, 4.11], [2.55, 0.89, 7.88], [10.7, 5.23, 7.79], [8.36, 2.85, 10.91], [7.8, 10.92, 7.47]], "O": [[1.22, 3.85, 0.16], [5.29, 3.71, 7.88], [6.04, 10.79, 0.42], [8.68, 5.02, 1.8], [3.27, 9.51, 8.9], [8.67, 9.57, 10.07], [0.16, 4.12, 4.11], [6.54, 7.28, 5.52], [3.41, 0.15, 5.53], [6.92, 5.24, 3.48], [7.3, 2.58, 7.32], [11.02, 7.34, 6.17], [8.48, 0.71, 4.96], [6.56, 3.93, 1.53], [3.34, 8.74, 4.28], [7.92, 7.9, 3.78], [0.05, 5.37, 1.65], [0.89, 10.02, 5.14], [9.95, 9.98, 3.23], [9.65, 9.82, 6.14], [9.52, 2.95, 6.52], [10.66, 2.77, 1.52], [2.6, 8.13, 2.16], [8.38, 6.71, 10.63], [9.61, 7.88, 1.35], [4.1, 6.26, 8.4], [6.46, 5.64, 9.72], [9.18, 0.76, 9.5], [6.69, 4.54, 6.11], [2.36, 10.92, 2.77], [1.88, 7.03, 8.25], [4.29, 4.29, 10.6], [1.62, 1.66, 0.91], [5.61, 0.97, 4.98], [8.77, 3.21, 3.57], [6.43, 7.8, 10.92], [4.36, 1.94, 1.85], [10.9, 1.44, 4.72], [3.11, 4.94, 5.58], [7.08, 0.44, 2.55], [7.42, 9.36, 1.52], [1.76, 3.06, 6.33], [6.67, 9.6, 4.97], [2.39, 2.54, 3.62], [9.12, 6.04, 5.59], [3.0, 6.24, 0.12], [4.25, 0.22, 10.09], [10.46, 7.16, 3.89], [8.51, 0.26, 0.63], [8.87, 3.79, 8.64], [10.73, 5.56, 10.5], [3.9, 4.65, 1.75], [4.92, 8.62, 2.48], [0.84, 9.62, 7.91], [5.77, 1.99, 10.75], [2.33, 4.75, 7.85], [1.4, 8.58, 10.68], [4.09, 9.07, 11.07], [5.11, 10.98, 7.1]]}}, "density": {"method": "The volume that VASP's r²SCAN+rVV10 gave after the learned potential's quench.", "known_error": "It was 4% from the measured density (root mean square) in 45 oxide glasses and dense films.", "g_per_cm3": 3.29}, "thermal_conductivity": {"method": "Calculated by the harmonic theory of Allen and Feldman, in r²SCAN+rVV10 without spin, by our plane-wave PAW DFT code. That relaxed the cell's atoms again at its volume, to 0.003 eV/Å, and found its force constants by perturbation theory, at 500 eV and Γ. They were interpolated to 4×4×4 wavevectors, with the long-ranged forces of the Born charges. A mode's diffusivity sums its couplings to the others by the heat flux, and we gave that sum's delta function a Gaussian's standard deviation of 1.5 meV, which is four spacings of the lower half of the modes. The modes have Bose–Einstein statistics, and the structure is frozen at every temperature. Anharmonicity, the long free paths of sound waves, any electrons' heat and a film's interfaces are left out.", "known_error": "It usually reads low, and it failed its check on films. For about 55 bulk oxide glasses at room temperature, it gave a median 0.8 of the measured value, and 0.65 to 1.1 for eight in ten. About a quarter of those were measured as diffusivities, which we multiplied by our own heat capacities. For 19 oxide and nitride films the median was 0.8 too, but that range was 0.5 to 1.6, and it predicted the changes between one laboratory's films no better than assuming none. In–Zn and In–Ga–Zn oxides read 0.45 to 0.75, and no oxide of Hf or Zr could be checked. Other temperatures are nearly unchecked, and the cold values can be much lower still, as Si₃N₄'s was at 100 K.", "at_300_k_w_per_m_k": 0.558, "along_x_y_and_z_at_300_k_w_per_m_k": [0.555, 0.625, 0.494], "by_temperature_w_per_m_k": {"100 K": 0.296, "150 K": 0.398, "200 K": 0.469, "250 K": 0.52, "300 K": 0.558, "400 K": 0.609, "500 K": 0.642, "600 K": 0.663}}, "dielectric_response": {"method": "Perturbation theory in r²SCAN+rVV10 by our DFT code, on a shifted 2×2×2 mesh, with the ions' part from the harmonic modes at Γ. One soft mode can dominate that part in a cell.", "known_error": "These weren't themselves checked against measurements. In 356 oxide cells both constants were a median 2% above those of a method in VASP, whose static constant erred by about 25% against measured oxides. That one was 1.6 to 1.8 times too high for five of nine films with much La or Zr, and only 0.4 to 0.6 of the four highest measured constants, those of Nb₂O₅, SrTa₂O₆, LaLuO₃ and a bismuth borate.", "electronic_dielectric_constant": 2.58, "static_dielectric_constant": 8.06, "mean_born_charges_e": {"Al": 2.66, "B": 2.08, "Ba": 2.61, "O": -1.72}}, "run_times": ["r²SCAN+rVV10 relaxation, perturbation theory with a field and Allen–Feldman sums in our DFT code (101 atoms): 371 s on 16 vCPUs (AMD EPYC)."]}